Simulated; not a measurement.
{"formula": "K3PmSm2O6", "space_group": "C2/m", "property": "effective masses", "method": {"name": "r²SCAN without spin–orbit coupling or phonons, as the bare bands' conductivity masses, averaged over each edge's carriers at 300 K", "program": "Our DFT code and BoltzTraP2 26.3.1", "known_error": "We have no test with 4f electrons in the core, and in our tests against HSE06 with spin–orbit coupling, r²SCAN's mean masses were 8% off for the electrons of 12 semiconductors and 13% off for the holes of nine, which were mostly too light."}, "notes": ["A carrier's mass is the harmonic mean over directions.", "The distance to the next band is the least at one k-point, among the states within 0.1 eV of the edge.", "Real 4f levels, which are left out, can lie within the gap, and then take the place of a band edge.", "Coordinates of k are in the reciprocal axes of the conventional cell.", "The remaining notes are on the crystal's structure and ground state.", "Pm and Sm are calculated as trivalent, with their 4f electrons held in the core, so those moments and levels are left out. Their PAW files are pslibrary's, regenerated with an added f projector that was set by agreement with VASP.", "Sm's empty 4f level may really lie below the conduction band, and narrow the gap.", "The gap in r²SCAN is usually too narrow, unless a real 4f level lies inside it."], "structure": {"cell": {"a": 6.182, "b": 10.707, "c": 6.56, "beta": 108.31}, "sites": [["K", "2a", 0, 0, 0], ["K", "4g", 0, 0.333, 0], ["Pm", "2d", 0, 0.5, 0.5], ["Sm", "4h", 0, 0.1667, 0.5], ["O", "4i", 0.2283, 0, 0.6911], ["O", "8j", 0.2313, 0.3323, 0.6909]], "relaxed_in": "r²SCAN", "starting_structure": "a calculated one from the Alexandria database"}, "values": {"electron_mass_mₑ": 0.69, "electron_masses_by_direction_mₑ": {"at 13° from a": 0.7, "across that direction": 0.69}, "electron_density_of_states_mass_mₑ": 1.5, "effective_density_of_conduction_states_at_300_K_per_cm3": 4.7e+19, "conduction_bottom_at": "zone-boundary point k = (0, 1, 0)", "distance_to_the_next_conduction_band_eV": 0.64, "hole_mass_mₑ": 2.5, "hole_masses_by_direction_mₑ": {"along b": 1.9, "along a": 1.9, "normal to the ab plane": 7.2}, "hole_density_of_states_mass_mₑ": 5.0, "effective_density_of_valence_states_at_300_K_per_cm3": 2.8e+20, "valence_top_at": "Γ", "distance_to_the_next_valence_band_eV": 0.0}, "ground_state": {"method": "r²SCAN", "program": "our DFT code", "energy_above_hull_meV_per_atom": 0, "magnetic_order_without_4f_moments": "none"}, "notes_on_the_results": {"notes": ["Two bands meet at the valence top, to within 5 meV."]}, "run_times": {"this_property": ["Our DFT code, r²SCAN single point with band energies, 5 runs (12 atoms, 45 k-points): from 13 s (bands at 260 k-points) to 20 s (bands at 320 k-points) on 16 vCPUs (Intel Xeon), summing to 83 s.", "BoltzTraP2, band interpolation and Boltzmann transport (12 atoms, 8 bands, 599 irreducible k-points): 10 s on 4 vCPUs (AMD EPYC).", "Together these used 23 vCPU-minutes."]}}